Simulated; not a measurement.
{"fragment": "cyclo[C(CH2)CCHCHCH]", "formula": "C6H5", "face": "Al₃Sc(111)", "about": "Part of a network of reactions for the thermal atomic layer deposition of Al3Sc on itself. The slab was cut from the crystal at rev-vdW-DF2's lattice (a = 4.094 Å), and is 7.3 Å thick, with its lowest 50% of atoms held and Al and Sc outermost. In rev-vdW-DF2 it had the lowest surface energy of 9 endings of 5 low-index faces that aren't polar, each in its smallest cell, at chemical potentials midway between those of the film's equilibria with its two neighbouring solids. In rev-vdW-DF2's tests of this slab with Cl, CO and an adatom, a finer k-mesh than the energies' moved an energy of adsorption by up to 0.03 eV (2.3%), a wider cell (where the site was the same) by 0.04 eV (2.8%), and more held layers by 0.11 eV (7.6%), where the percentages are of those energies' mean size.", "method": "Plane-wave PAW DFT. rev-vdW-DF2 made the structures and vibrations, from starts that learned potentials proposed, and r²SCAN+rVV10, optB88-vdW and RPBE are single points on those structures. optB88-vdW is close kin to rev-vdW-DF2, so their agreement shows little, and RPBE has no dispersion, so it binds large fragments too weakly. A star marks what is adsorbed. Each fragment is alone in its cell on a clean face, where a film that grows is crowded and rough. Energies are electronic, with no zero-point energy unless they say so. The slab is Al48Sc16, with its lowest 32 atoms held, in a cell of 1.16 nm² by 25 Å, with a dipole correction. Its k-mesh is 2×2 shifted for structures and 3×3 shifted for energies, which are extrapolated from a Gaussian smearing of 0.2 eV. Each energy had a search for lower electronic states. rev-vdW-DF2's also tested for a magnet, and the other methods have spin only where it found one. Free molecules and solids were relaxed in rev-vdW-DF2 too, in cells and meshes of their own, and each method has one cutoff for them and the slab. Atoms count as bonded within 1.22 times the sum of their covalent radii plus 0.1 Å, and hollows of different stacking aren't told apart. Wavenumbers are with the slab held still, so by the reduced mass the stretch of a bond to one of its atoms is too low, by up to about half where that atom is much the lighter.", "search": "The learned potential PET-MAD relaxed 112 starts, which were made by docking it at random sites. It then tried 96 changes to the lowest. Another learned potential relaxed 144 more starts. DFT relaxed 5 of the proposed structures.", "known_errors": ["Against 9 binding energies of H, O and small molecules on Ru, Rh and Ir, derived from measurements, the mean absolute error was 0.33 eV (29% of the mean size) in rev-vdW-DF2, 0.49 (43%) in r²SCAN+rVV10, 0.33 (29%) in optB88-vdW and 0.29 (25%) in RPBE. In rev-vdW-DF2, all of them were too strong. RPBE's error is mostly that of NH₃ and two alkanes, which it binds too weakly or not at all. In rev-vdW-DF2, 7 differences between them of over 0.2 eV (0.61 on average) were 25% off, and 100% had the right sign. So rev-vdW-DF2 missed our pass mark (0.2 eV and 25%, with differences under 50% off and 85% right in sign). Trends between faces are barely tested. No measured case had a halogen, a precursor or a large ligand, or was on Mo or a compound.", "A random 75 early fragments were searched again, about three times as hard and from another seed. In rev-vdW-DF2 that found a state over 0.1 eV lower (3% of a mean formation energy) in 6 of them, by at most 0.8 eV. The larger ones among them had had about 50 to 65 starts on PET-MAD, where later ones have 112."], "first_starts_that_became_something_else_on_PET-MAD": {"[CH]1[CH][C]2[CH2][C]2[CH]1*": 1, "[CH2][C]1[C]2[CH][CH][CH]12*": 1}, "formation_energy_eV": {"reaction": "6 CH4(g) → cyclo[C(CH2)CCHCHCH]* + 9.5 H2(g)", "rev-vdW-DF2": 5.87, "r²SCAN+rVV10": 6.73, "optB88-vdW": 5.83, "RPBE": 7.78, "range": "1.95 eV, 30% of their mean size (0.90 eV without RPBE)", "signs": "agree"}, "in_rev-vdW-DF2": {"bonded": "C to 1 Al; C to 1 Sc (×3); C to 1 Al and 1 Sc (×2)", "bonds_to_the_slab_Å": {"C1–Al(s)": [2.08], "C4–Sc(s)": [2.53], "C5–Al(s)": [1.98], "C5–Sc(s)": [2.4], "C6–Sc(s)": [2.43], "C6–Al(s)": [2.53], "C8–Sc(s)": [2.52], "C10–Sc(s)": [2.55]}, "own_bonds_Å": {"C1–C4": 1.48, "C4–C5": 1.44, "C5–C6": 1.45, "C6–C8": 1.43, "C4–C10": 1.44, "C8–C10": 1.41}, "bader_charge_e": -2.0, "bader_charges_e": {"C1": -0.56, "C4": -0.13, "C5": -0.8, "C6": -0.34, "C8": -0.14, "C10": -0.15}, "work_function_eV": {"clean": 4.43, "with_it": 4.18}, "d_band_centre_of_the_bonded_atoms_when_clean_eV": 1.95, "largest_move_of_a_slab_atom_Å": 0.24, "poses_and_their_eV_above_it_on_the_structures_mesh": [["C to 1 Al; C to 1 Sc (×3); C to 1 Al and 1 Sc (×2)", 0.0], ["C to 1 Al; C to 1 Sc (×4); C to 1 Al and 1 Sc", 0.0], ["C to 1 Al; C to 1 Sc (×3); C to 1 Al and 1 Sc (×2)", 0.03], ["C to 1 Al and 1 Sc; H to 1 Sc (×2); C to 1 Al; C to 2 Al and 1 Sc; C to 1 Sc", 0.34], ["C to 1 Al and 1 Sc; C to 1 Sc; C to 2 Al and 1 Sc; C to 1 Al", 0.37]], "structure_Å": "C1 0.00 0.00 1.99; H2 -1.01 0.12 2.41; H3 0.70 0.71 2.46; C4 0.47 -1.40 2.05; C5 -0.30 -2.53 1.63; C6 0.51 -3.70 1.91; H7 0.12 -4.70 2.09; C8 1.78 -3.27 2.41; H9 2.58 -3.91 2.79; C10 1.77 -1.86 2.46; H11 2.56 -1.23 2.87; Al(s) 0.13 0.17 -0.07; Sc(s) 1.48 -2.52 0.02; Al(s) -1.62 -2.47 0.14; Al(s) -0.01 -5.06 -0.16"}, "run_times": ["a search for a fragment's poses with the learned potential PET-MAD (75 atoms): 875 s on 16 vCPUs (AMD EPYC).", "relaxations with a learned potential, and not DFT (75 atoms): 27 s on one shared H100.", "rev-vdW-DF2 relaxation of a slab, 6 runs (64 to 75 atoms): 17 to 157 s each on 16 vCPUs (AMD EPYC).", "rev-vdW-DF2 single point on a slab, with a search for lower electronic states, 3 runs (64 to 75 atoms): 14 to 180 s each on 16 vCPUs (AMD EPYC).", "r²SCAN+rVV10 single point on a slab, with a search for lower electronic states, 2 runs (64 to 75 atoms): 59 to 104 s each on 16 vCPUs (AMD EPYC).", "optB88-vdW single point on a slab, with a search for lower electronic states, 2 runs (64 to 75 atoms): 23 to 42 s each on 16 vCPUs (AMD EPYC).", "RPBE single point on a slab, with a search for lower electronic states, 2 runs (64 to 75 atoms): 12 to 32 s each on 16 vCPUs (AMD EPYC).", "rev-vdW-DF2 force constants of an adsorbate by finite differences in the DFT code, 2 runs (75 atoms): 392 to 503 s each on 16 vCPUs (AMD EPYC)."]}